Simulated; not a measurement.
{"formula": "NaAlPo2", "space_group": "I4/mcm", "property": "spin–orbit splittings at the band edges", "method": {"name": "r²SCAN with spin–orbit coupling", "program": "dft", "known_error": "In our tests on 11 semiconductors with no atom heavier than tellurium, r²SCAN's split-off energies were typically 5% under the measured ones (in Carrier and Wei, arXiv:cond-mat/0403409), while its gaps are usually too narrow, and its spin splittings have had only one test against measurement (Sakano et al., arXiv:1205.3005)."}, "notes": ["The bands, and so the gap, were made self-consistent with spin–orbit coupling, with no atom moved.", "The crystal has an inversion, which with time reversal keeps every level twofold, so no band's spins are split.", "Coordinates of k are in the reciprocal axes of the conventional cell.", "The remaining notes are on the crystal's structure and ground state.", "Nearly all the compounds of Po from which the hull is built are copies of like elements' compounds, so a missing competing phase is likelier than usual.", "Without spin–orbit coupling, the gap in r²SCAN+rVV10 of a compound of Pb, Bi or Po can be far wider than the real one, as it is in PbTe and Bi₂Te₃.", "With spin–orbit coupling a gap in r²SCAN+rVV10 is usually too narrow, so it needn't be nearer the real one than the gap without."], "values": {"r²SCAN_gap_without_the_coupling_eV": 1.25, "r²SCAN_gap_with_the_coupling_eV": 0.78, "valence_top_at": "Γ", "conduction_bottom_at": "zone-boundary point k = (1, 0, 0)", "valence_spin_splitting_meV": 0, "valence_spin_splitting_coefficient_α_eV_Å": 0, "conduction_spin_splitting_meV": 0, "conduction_spin_splitting_coefficient_α_eV_Å": 0}, "structure": {"cell": {"a": 8.408, "c": 7.003}, "sites": [["Na", "4a", 0, 0, 0.25], ["Al", "4b", 0, 0.5, 0.25], ["Po", "8h", 0.1777, 0.6777, 0]], "relaxed_in": "r²SCAN+rVV10", "starting_structure": "a calculated one, made by putting other elements into a structure from the Materials Project or the Crystallography Open Database, with its cell estimated from like compounds, by learned potentials and a fit to DFT's volumes"}, "ground_state": {"method": "r²SCAN+rVV10", "program": "dft", "energy_above_hull_meV_per_atom": 0, "magnetic_order": "none"}, "notes_on_the_results": {"notes": ["Without the coupling, neither edge is a threefold level that lies clear of the other bands, so no split-off energy is given."]}, "run_times": {"this_property": ["r²SCAN single point, 2 runs (8 atoms): 4 s (45 k-points) and 9 s (192 k-points) on 4 vCPUs (Intel Xeon 6975P-C).", "r²SCAN single point with band energies, 2 runs (8 atoms, 45 k-points): 6 s (bands at 23 k-points) and 9 s (bands at 35 k-points) on 4 vCPUs (Intel Xeon 6975P-C).", "r²SCAN+SOC single point with band energies (8 atoms, 45 k-points, with a search for the band edges over many further k-points): 55 s on 16 vCPUs (AMD EPYC).", "Together these used 17 vCPU-minutes."]}}